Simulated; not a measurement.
{"formula": "Ni3Sn4", "space_group": "R-3m", "property": "electron–phonon coupling and superconductivity", "method": {"name": "Harmonic phonons and their coupling to the electrons by linear response in PBEsol, with spin–orbit coupling, and then the isotropic Eliashberg equations, with an assumed μ* of 0.13, the conventional value (arXiv:cond-mat/9604124), which we take at the phonons' root mean square energy", "program": "dft", "known_error": "In our tests on 11 heavy superconductors it gave 0.4 to 3.4 times the measured transition temperatures, and typically 0.8 times."}, "notes": ["The mesh of phonons stands for a supercell 13 Å wide. The electrons' smearing of 0.4 eV, with which the phonons were calculated, can hide a weak charge-density wave. For the sums over the Fermi surface, the phonons and their coupling were interpolated onto a much denser mesh.", "With an eighth of the points on the mesh for the Fermi surface, λ comes out within 1%. The full mesh's density of states is within 3% of the converged one. The phonons' own mesh wasn't refined. At q = (0, 0, 1.5) and q = (0.5, 0, 0.5) in the reciprocal axes of the cell that is given, where a distortion would double the primitive cell, the phonons are merely interpolated, so an instability there could be missed.", "A transition temperature of zero means that none was found down to 0.1 K.", "It's in PBEsol since the DFT code's linear response in r²SCAN doesn't take spin–orbit coupling.", "The remaining notes are on the crystal's structure and ground state.", "r²SCAN puts grey tin, the reference for Sn, about 0.1 eV per atom too far below white tin, the metal (against the real difference in Mehl et al., arXiv:2010.07168). So a metal's formation energy can be about 0.1 eV too high for each Sn atom, as our fit to measured intermetallics also finds, with a wide scatter. That changes its energy above the hull only where elemental Sn is a competing phase."], "caution": "Some of these results are doubtful; see the notes after them.", "values": {"electron_phonon_coupling_lambda": 0.23, "lambda_by_the_element_that_moves": {"Ni": 0.07, "Sn": 0.16}, "three_lowest_branches_share_of_lambda_percent": 23, "most_strongly_coupled_share_of_the_zone_that_gives_half_of_lambda_percent": 42, "superconducting_temperature_K": 0.0, "superconducting_temperature_at_other_mu_star_K": {"0.10": 0, "0.16": 0}, "superconducting_temperature_anisotropic_K": 0.0, "sommerfeld_coefficient_with_phonon_enhancement_mJ_per_K2_per_mol_of_formula_units": 7.4, "states_of_both_spins_at_fermi_level_per_eV_per_atom": 0.36, "plasma_energy_eV": 6.1, "root_mean_square_fermi_speed_1e6_m_per_s": 0.83, "coupling_weighted_logarithmic_mean_phonon_energy_meV": 14, "coupling_weighted_root_mean_square_phonon_energy_meV": 16, "lambda_times_mean_square_phonon_energy_meV2": 62, "phonon_energy_below_which_half_of_lambda_lies_meV": 14, "highest_phonon_energy_meV": 30}, "structure": {"cell": {"a": 4.1, "c": 26.272}, "sites": [["Ni", "3a", 0, 0, 0], ["Ni", "6c", 0, 0, 0.0951], ["Sn", "6c", 0, 0, 0.2014], ["Sn", "6c", 0, 0, 0.3789]], "relaxed_in": "r²SCAN", "starting_structure": "a calculated one from the Alexandria database"}, "ground_state": {"method": "r²SCAN", "program": "dft", "energy_above_hull_meV_per_atom": 12, "magnetic_order": "none"}, "notes_on_the_results": {"notes": ["The values aren't for the structure given, but for the one to which it relaxes again in PBEsol without spin–orbit coupling, where its volume is 1.4% smaller.", "The remaining notes are on the crystal's structure and ground state.", "Another structure of this formula, a measured one (COD 2106093) in space group C2/m, lies 5 meV per atom below the crystal."]}, "run_times": {"this_property": ["PBEsol single point, 2 runs (7 atoms): 5 s (100 k-points) and 11 s (722 k-points) on 4 vCPUs (AMD EPYC).", "PBEsol relaxation (7 atoms, 392 k-points, 5 steps): 13 s on 4 vCPUs (AMD EPYC).", "PBEsol+SOC DFPT electron–phonon coupling with its ground state, Boltzmann resistivity and Eliashberg equations (7 atoms, 432 k-points, 16-point q-mesh, 8,192-point fine k- and q-mesh): 5.8 h on 60 vCPUs (Intel Xeon).", "Together these used 350 vCPU-hours."]}}